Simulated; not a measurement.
{"title": "B₂H₆(g) → BH₃* + BH₃(g), at the two atoms of one dimer (bare Ge and bare Sn) on otherwise H-covered Ge(001)-2×1", "sort": "dissociative adsorption", "process": "epitaxy on Ge from the vapour, or its doping, pretreatment or contamination", "equation": "B₂H₆(g) → BH₃* + BH₃(g)", "surface": "H-covered Ge(001)-2×1: rows of dimers, eight to a cell. Each dangling bond bears H, except at the reacting site. The site is the two atoms of one dimer (Ge and Sn), which are bare. What it costs to uncover a site isn't counted. In the equation, * marks a group on the surface.", "molecules": ["diborane"], "series": [{"series": "dissociative adsorption, as the site's atoms change (reaction: B₂H₆(g) → BH₃* + BH₃(g); crystal: Ge; face: (001)-2×1; cover of the other sites: H; site: the two atoms of one dimer)", "what_changes": "the site's atoms", "here": "at the two atoms of one dimer (bare Ge and bare Sn)"}, {"series": "dissociative adsorption, as the reaction changes (crystal: Ge; face: (001)-2×1; cover of the other sites: H; at the two atoms of one dimer (bare Ge and bare Sn))", "what_changes": "the reaction", "here": "B₂H₆(g) → BH₃* + BH₃(g)"}], "method": {"slab": "The slab has 7 atomic layers, and was built at the bulk's r²SCAN+rVV10 lattice constants. Its lowest two layers are held, as is the underside's ending of H. The top's reconstruction and cover were chosen, and weren't tested against others. For this record DFT relaxed all but the 64 held atoms of the slab's 158 (SnGe₁₁₁H₄₆), in a periodic cell of 16.00 by 16.00 Å at 90° (2.56 nm²) that is 27.5 Å high.", "dft": "Plane-wave PAW DFT in our DFT code, with a cutoff of 510 eV (around which the plane waves fade out), the single k-point (0.25, 0.25), Gaussian smearing of 0.02 eV and a dipole correction. Each gas is one molecule in a box, at the same cutoff. Structures were converged on r²SCAN+rVV10's own forces, to 0.03 eV/Å unless a doubt says otherwise, by our optimiser, in which a learned potential only chooses the next point. Each energy is then a single point with a search for lower electronic states, magnetic ones included. The values in HSE06-D3(BJ), rev-vdW-DF2, RPBE and ωB97M-V are such single points on r²SCAN+rVV10's structures, and not those methods' own minima or saddles. RPBE has no dispersion term, so can put a state that dispersion binds, as it does a large adsorbed molecule, far too high.", "search": "Paths were searched with the potential PET-MAD (PET-MAD-S 1.6, learned from r²SCAN without spin), with D3(BJ) added. From 2 choices of reacting atoms it relaxed 364 poses with the bonds half made, tried to climb from 65 of them to saddles, and drove the bonds from 30 other starts, and found 13 paths, repeats included. The choices were of these sorts: one BH₃ stays on the Ge atom; one BH₃ stays on the Sn atom. 2 of the lowest paths were then tried in DFT. A path, or another reaction altogether, may exist.", "zero_point_terms": "They are harmonic, from the vibrations of 12 atoms at and around the reacting bonds, with all the others held. Each is for r²SCAN+rVV10's own states, and needn't suit a method whose value is between others.", "warnings": "The optimiser's points go through the program's interface for dynamics, which can warn of a trajectory's energy whenever the search jumps to an unrelated structure. A real change of electronic state at a given structure shows against its single point, and is then listed as a doubt."}, "known_errors": ["This sort of step missed our check against measurements. Against 3 measured activation energies of hydrides' and HCl's sticking on Si(001) and Ge(001), with zero-point terms added and the lowest of our mechanisms for each, r²SCAN+rVV10 was off by 0.33 eV on average (98% of their mean size), and too low in each. On the same structures the error was 0.26 eV (77%) in HSE06-D3(BJ), 0.21 eV (62%) in rev-vdW-DF2, 0.19 eV (57%) in RPBE. An apparent activation energy of sticking is only a rough measure of the saddle's energy from the gas.", "In 94 random steps of this kind, a second search with two to four times the tries found a path more than 0.1 eV lower, or one with no barrier, in 6, where barriers averaged 1.0 eV. Six slower ones hadn't ended, and neither search can find a mechanism that wasn't among its routes.", "On our structures, mostly of non-metals, VASP's single points repeated 133 of r²SCAN+rVV10's barriers to 0.008 eV on average (1% of their mean size), and 159 reaction energies to 0.012 eV (1%). A finer k-mesh moved such values by under 0.01 eV on average (under 1%), and by 0.17 eV at most.", "Energies are electronic ones, extrapolated to no smearing, with no zero-point, thermal or entropy terms and no spin–orbit coupling. They hold for this slab and coverage, and the slab's size wasn't varied for this case."], "reacting_bonds": {"where_the_product's_search_began": "one BH₃ stays on the Ge atom", "bonds_to_form": ["B159–Ge11"], "bonds_to_break": ["B159–B160", "B159–H161", "B160–H162"]}, "outcome": "No path for this step was found, so the barrier is unknown. One search ended thus: “What was to leave only moved into another bond.” The surface after the step is the product that the potential put first, relaxed by DFT. The lowest product found is another.", "values": [{"quantity": "barrier", "definition": "No path was found.", "eV": null}, {"quantity": "adsorption energy", "definition": "The energy of the adsorbed complex less that of the reactants apart. It's negative where the gas binds, before it reacts. Only places near the reacting sites were searched.", "eV": {"r²SCAN+rVV10": -0.33, "HSE06-D3(BJ)": -0.43, "rev-vdW-DF2": -0.29, "RPBE": 0.23}, "agreement": "The slab's 3 methods with dispersion agree on the sign, and span 0.14 eV, or 42% of r²SCAN+rVV10's value. RPBE, without dispersion, has the opposite sign to r²SCAN+rVV10.", "zero_point_term_to_add_eV": {"r²SCAN+rVV10": 0.03}}, {"quantity": "reaction energy", "definition": "The energy of the products apart less that of the reactants apart. It's negative where the step releases energy.", "eV": {"r²SCAN+rVV10": 1.07, "HSE06-D3(BJ)": 1.09, "rev-vdW-DF2": 1.13, "RPBE": 1.26}, "agreement": "The slab's 3 methods with dispersion agree on the sign, and span 0.06 eV, or 6% of r²SCAN+rVV10's value. RPBE, without dispersion, has the same sign as r²SCAN+rVV10.", "zero_point_term_to_add_eV": {"r²SCAN+rVV10": -0.21}}, {"quantity": "reaction energy to the lowest product found", "definition": "The same equation's energy, to the lowest product of a separate search over sites and conformers, which was built by rule and relaxed by DFT. No path to that product was calculated. This case's series take this value. Its route or site, before it relaxed: one BH₃ stays on the Sn atom. In it Sn12 is bonded to B159, Ge28, Ge24 and Ge11; B159 is bonded to H164, H163, H162, Ge11 and Sn12; H162 is bonded to B159 and Ge11.", "eV": {"r²SCAN+rVV10": 0.85, "HSE06-D3(BJ)": 0.91, "rev-vdW-DF2": 0.97, "RPBE": 1.15}, "agreement": "The slab's 3 methods with dispersion agree on the sign, and span 0.12 eV, or 14% of r²SCAN+rVV10's value. RPBE, without dispersion, has the same sign as r²SCAN+rVV10."}], "states": {"about": "All of these are r²SCAN+rVV10's, unless a key names another method. An atom's number is its place in the cell, and a bonded neighbour is any atom within about 1.3 times the sum of the covalent radii, which at a saddle can be a mere contact. Energies count from the surface before the step, with any arriving gas far away. Stiff vibrations are the harmonic ones above 1300 cm⁻¹, of the atoms around the reacting bonds alone. Bader's charges are left out where their basins were doubtful, and on a slab with covalent bonds between like atoms, where their signs can mislead. Löwdin's are on another scale, and are too positive by the electrons that their orbitals miss, as their mean shows. A slab's gap and edges are those of the whole thin slab at its k-points, surface states and underside included, so they aren't the material's own. Those points omit Γ, so they can overstate even the slab's gap, and serve only to compare states. Where a molecule has no bound empty level, its LUMO is a state of its box. The dipole is the whole cell's, and is positive where its positive end is on top.", "in_order": [{"state": "the surface before the step", "is": "a minimum", "bonded_neighbours_Å": {"Ge11": "Ge23 2.43, Ge27 2.43, Sn12 2.73"}, "loewdin_charges_e": {"Ge11": 0.16, "mean of all atoms": 0.03}, "gap_eV": {"r²SCAN+rVV10": 1.05, "HSE06-D3(BJ)": 1.43}, "band_edges_from_the_vacuum_eV": {"r²SCAN+rVV10": {"highest_filled": -5.06, "lowest_empty": -4.02}, "HSE06-D3(BJ)": {"highest_filled": -5.22, "lowest_empty": -3.79}}, "dipole_e_Å": 0.17}, {"state": "the arriving gas", "is": "a molecule of B₂H₆", "lengths_Å": {"B159–B160": 1.75, "B159–H161": 1.31, "B160–H162": 1.31}, "stiff_vibrations_per_cm": [1711, 1884, 2027, 2189, 2600, 2614, 2691, 2706], "bonded_neighbours_Å": {"B159": "H163 1.19, H164 1.19, H162 1.31, H161 1.31, B160 1.75", "B160": "H166 1.19, H165 1.19, H161 1.31, H162 1.31, B159 1.75", "H161": "B160 1.31, B159 1.31", "H162": "B159 1.31, B160 1.31"}, "loewdin_charges_e": {"B159": -0.15, "B160": -0.15, "H161": 0.21, "H162": 0.21, "mean of all atoms": 0.05}, "homo_lumo_gap_eV": {"r²SCAN+rVV10": 6.54, "HSE06-D3(BJ)": 7.48}}, {"state": "the adsorbed complex", "is": "a minimum off the path, the lowest that was found with the gas whole, which may lie at another site", "energy_eV": -0.33, "lengths_Å": {"B159–B160": 1.74, "B159–H161": 1.31, "B160–H162": 1.33, "H164–Ge11": 2.14, "B159–Ge11": 2.88}, "stiff_vibrations_per_cm": [1662, 1834, 2038, 2164, 2376, 2614, 2678, 2715], "bonded_neighbours_Å": {"Ge11": "Ge27 2.45, Ge23 2.45, Sn12 2.75", "B159": "H163 1.18, H164 1.22, H162 1.30, H161 1.31, B160 1.74", "B160": "H166 1.19, H165 1.19, H161 1.32, H162 1.33, B159 1.74", "H161": "B159 1.31, B160 1.32", "H162": "B159 1.30, B160 1.33", "H164": "B159 1.22"}, "loewdin_charges_e": {"Ge11": 0.19, "B159": -0.16, "B160": -0.15, "H161": 0.23, "H162": 0.21, "H164": 0.07, "mean of all atoms": 0.03}, "gap_eV": {"r²SCAN+rVV10": 1.4, "HSE06-D3(BJ)": 1.8}, "dipole_e_Å": 0.33}, {"state": "the surface after the step", "is": "a minimum", "lengths_Å": {"B159–Ge11": 2.08}, "stiff_vibrations_per_cm": [2413, 2494, 2541], "bonded_neighbours_Å": {"Ge11": "B159 2.08, Ge23 2.48, Ge27 2.48, Sn12 2.71", "B159": "H163 1.21, H162 1.21, H164 1.22, Ge11 2.08", "H162": "B159 1.21"}, "loewdin_charges_e": {"Ge11": 0.23, "B159": -0.57, "H162": 0.05, "mean of all atoms": 0.03}, "gap_eV": {"r²SCAN+rVV10": 1.01, "HSE06-D3(BJ)": 1.37}, "band_edges_from_the_vacuum_eV": {"r²SCAN+rVV10": {"highest_filled": -5.38, "lowest_empty": -4.37}, "HSE06-D3(BJ)": {"highest_filled": -5.55, "lowest_empty": -4.18}}, "dipole_e_Å": -0.24}, {"state": "the leaving gas", "is": "a molecule of BH₃", "stiff_vibrations_per_cm": [2561, 2692, 2692], "bonded_neighbours_Å": {"B160": "H165 1.19, H161 1.19, H166 1.19", "H161": "B160 1.19"}, "loewdin_charges_e": {"B160": 0.02, "H161": 0.06, "mean of all atoms": 0.05}, "homo_lumo_gap_eV": {"r²SCAN+rVV10": 6.27, "HSE06-D3(BJ)": 7.17}}]}, "structures": {"about": "Positions in Å of the reacting groups and the atoms that hold them, with the vacuum along +z. The slab is periodic in its plane, so two bonded atoms may be printed a cell apart. The minima and saddles are r²SCAN+rVV10's.", "the surface before the step": "Ge11 9.01 8.00 15.04; Sn12 11.57 8.00 16.00; Ge23 8.08 5.97 14.08; Ge27 8.08 10.03 14.08", "the surface after the step": "Ge11 8.29 8.00 15.64; Sn12 10.96 8.00 15.21; Ge23 8.08 6.05 14.12; Ge27 8.08 9.95 14.12; B159 7.27 7.99 17.45; H162 7.55 9.03 17.99; H163 7.60 6.97 18.01; H164 6.15 7.95 16.97"}, "run_times": ["relaxations with the learned potential PET-MAD and D3(BJ) (158 atoms): 48 s on 8 vCPUs (AMD EPYC).", "r²SCAN+rVV10 relaxation in our DFT code, with the learned potential PET-MAD choosing the steps, 20 runs (158 to 166 atoms): 89 to 1,610 s each on 16 vCPUs (AMD EPYC, Intel Xeon).", "r²SCAN+rVV10 single point in our DFT code, with a search for lower electronic states, 20 runs (158 to 166 atoms): 179 to 809 s each on 16 vCPUs (AMD EPYC, AMD EPYC 9755, Intel Xeon, Intel Xeon 6975P-C).", "search for the step's paths with the learned potential PET-MAD and D3(BJ), 2 runs (166 atoms): 11,382 to 12,813 s each on 16 vCPUs (AMD EPYC, Intel Xeon).", "r²SCAN+rVV10 relaxation of a molecule in our DFT code, with the learned potential PET-MAD choosing the steps, 2 runs (4 to 8 atoms): 18 to 50 s each on 8 vCPUs (AMD EPYC, Intel Xeon).", "r²SCAN+rVV10 single point of a molecule in our DFT code, with a search for lower electronic states, 2 runs (4 to 8 atoms): 19 to 29 s each on 8 vCPUs (AMD EPYC, AMD EPYC 9755).", "r²SCAN+rVV10 search for saddles and their ends in our DFT code, with the learned potential PET-MAD choosing the steps, 2 runs (166 atoms): 6,214 to 43,730 s each on 16 vCPUs (AMD EPYC, Intel Xeon).", "search for the lowest product with the learned potential PET-MAD and D3(BJ) (166 atoms): 491 s on 16 vCPUs (Intel Xeon).", "rev-vdW-DF2 single point in our DFT code, with a search for lower electronic states, 8 runs (158 to 166 atoms): 234 to 832 s each on 16 vCPUs (Intel Xeon).", "RPBE single point in our DFT code, with a search for lower electronic states, 8 runs (158 to 166 atoms): 158 to 782 s each on 16 vCPUs (AMD EPYC, Intel Xeon, Intel Xeon 6975P-C, Intel Xeon Platinum 8259CL).", "HSE06-D3(BJ) single point in our DFT code, with a search for lower electronic states, 8 runs (158 to 166 atoms): 40 to 47 s each on one H100.", "ωB97M-V single point in our DFT code, with a search for lower electronic states, 4 runs (162 to 166 atoms): 121 to 146 s each on one H100.", "rev-vdW-DF2 single point of a molecule in our DFT code, with a search for lower electronic states, 2 runs (4 to 8 atoms): 9 to 16 s each on 8 vCPUs (AMD EPYC, Intel Xeon).", "RPBE single point of a molecule in our DFT code, with a search for lower electronic states, 2 runs (4 to 8 atoms): 6 to 7 s each on 8 vCPUs (AMD EPYC, Intel Xeon).", "HSE06-D3(BJ) single point of a molecule in our DFT code, with a search for lower electronic states, 2 runs (4 to 8 atoms): 13 to 14 s each on 8 vCPUs (AMD EPYC, AMD EPYC 9755).", "r²SCAN+rVV10 force constants by finite differences in our DFT code, 6 runs (158 to 166 atoms): 895 to 6,325 s each on 16 vCPUs (Intel Xeon).", "r²SCAN+rVV10 force constants by finite differences in our DFT code, 2 runs (4 to 8 atoms): 70 to 83 s each on 8 vCPUs (AMD EPYC, AMD EPYC 9755).", "a run of our DFT code that needed more memory, 3 runs (162 atoms): 1,124 to 1,685 s each on 16 vCPUs (Intel Xeon, Intel Xeon 6975P-C)."]}